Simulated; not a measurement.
{"subject": "A step of wet etching: the Si–O bond of Si(OH)₃–OGa(OH)₂(H₂O), attacked in water by HF with H₃O⁺, with 3 further water molecules", "context": "The cluster is a free molecule that stands for one site of a silicate of Ga, with no lattice to hold it. A metal starts with at most four neighbours here, fewer than it has in many solids, and so may react far more easily than its film. Its levels include its uptake of water, which is taken to be fast, so they aren't like for like with a nonmetal's. It can take up only the case's own few waters, which it shares with any second metal, so it may still have too few. The etchant is met in acidified HF. Clusters and etchants are crossed systematically, so this needn't be a workable etch, and one step's rate isn't a film's etch rate.", "cluster_smiles": "[OH][Ga]([OH])(<-[OH2])[O:2][Si:1](O)(O)O", "etchant_smiles": "[FH:3].[OH3+]", "numbered_atoms": "1 is the centre, 2 leaves it, and 3 or an atom like it attacks. Protons on N, O, S and halogens are free to move, so the names are of the starting forms.", "total_charge": 1, "method": {"search": "A learned potential (OrbMol-v2), with a correction for the solvent that we fitted to DFT, searched at random for the complexes, intermediates and saddles, with protons passing directly or by way of the other molecules. It kept only paths on which the named etchant breaks the named bond, though a water may bind the centre too, and which leave the cluster's other bonds whole. So an attack by another of the molecules, on another bond or on a capping group may be faster. It also left out structures with a further bridge to a metal, which can be much lower. Most of that search ran on a quicker network that we taught to copy the potential, which then refined the lowest. A second search tried more of the waters on each metal, and other ways of sharing them and their protons, at the minima and saddles of the likelier paths, and a third did so again at those that then seemed to decide the barrier. DFT converged those that seemed clearly lower, and ωB97M-V chose among them. B3LYP-D4 binds each of a metal's ligands about 10 kJ/mol more weakly than ωB97M-V. That, and its liking for H₃O⁺, were then allowed for in choosing those forms, the paths and the side wells. All structures are closed shells, so no path by way of radicals, or of the solid's own electrons and holes, was searched.", "structures_and_vibrations": "B3LYP-D4 in PySCF, in a C-PCM continuum of water with SMD's radii (but at least 2 Å for metals), then converged the lowest candidates, followed each saddle downhill to both its ends by relaxations in short steps, and gave the vibrations, by differences of its forces. Its basis is def2-SVP on H to F, and def2-TZVP on heavier atoms without the main groups' f functions, with diffuse functions on N, chalcogens and halogens. Every structure, vibration and energy here is from DFT or beyond. ", "energies": "Final energies are single points by PySCF, in the def2-TZVPD basis with density fitting, in SMD's continuum of water at 25 °C, with SMD18's radii for Br and I and at least 2 Å for each metal. Elements past Kr have def2's scalar-relativistic core potentials, and there is no other relativity, no spin–orbit coupling and no counterpoise correction. The second continuum is C-PCM, with 1.2 times the van der Waals radii (1.32 Å for H, and at least 2.4 Å for metals) and no surface tensions. The values in a vacuum are on the same structures. There most ions with two or more negative charges don't bind their last electrons, which only the basis holds in. CCSD(T) is a composite estimate of its basis limit in a vacuum, with ωB97M-V's solvation energy added: Hartree–Fock in quadruple zeta, MP2's correlation extrapolated from triple and quadruple zeta (both by PySCF), and Psi4's DLPNO-CCSD(T) less its local MP2 in triple zeta, with its normal cut-offs, but for a tight one on pairs and looser ones on triples. The bases are jun-cc-pV(n+d)Z for H, B to F and Al to Cl, cc-pwCVnZ for the d block, and aug-cc-pwCVnZ less its highest diffuse shell for the heavier p block, with core potentials from Cu on. The d block's outer cores and the heavier p block's d shells are correlated, and other cores are frozen. On 14 small reactions of ours, the local approximation was 0.014 eV (0.6% of their mean size) from canonical CCSD(T) on average, and at most 0.04 eV (3%), and bound every complex a little too weakly.", "charges_and_bond_orders": "Charges, Wiberg's bond orders (both in intrinsic atomic orbitals) and frontier levels are ωB97M-V's in SMD. Atoms are numbered by their lines in that point's own structure, and angles are in degrees.", "free_energies": "A free energy adds to each method's energy the zero-point and thermal terms of a rigid rotor and harmonic oscillator, with Grimme's free-rotor entropy for soft modes, at 1 mol/L. Each state is the lowest arrangement that was found for it, with no symmetry number or entropy of conformers, so values are for one bond. Changes of conformer and of hydrogen bonds, the moves of protons away from an intermediate's centre or within the reactants' and products' complexes, and a metal's uptake of water are all taken to be fast.", "barriers_and_rates": "The barrier is the largest rise in free energy along the path, from the separate reactants, their complex, or any intermediate that is reached before that rise's top. B3LYP-D4, with estimated thermal terms, judges which minima off the path are so reached. But where such a minimum seemed deep enough to raise the barrier, and its way in lay within about 30 kJ/mol of that top, ωB97M-V at 25 °C settles it for all methods. Every method's barrier is along the path that is lowest by ωB97M-V, which needn't be its own lowest. Rates are Eyring's, with no tunnelling or recrossing. The continuum is that of pure water at 25 °C at every temperature, which is a rough stand-in for a hot or concentrated bath, and its own entropy is counted in the energy. Bringing molecules together costs a gas's entropy here, so a barrier from the separate reactants probably grows too fast with temperature, by roughly 15 kJ/mol in 100 K, and these rates give no reliable activation energy."}, "known_errors": "These calculations missed their check against measurements, in every method. On 31 measured rates of molecules in water, ωB97M-V's barriers are 13 kJ/mol (17%) off on average, which is over a hundredfold in rate. It orders 49 of 53 clearly different pairs of molecules' rates rightly, but its differences are about as far off as the measured ones are large. Against 19 etch rates of Si, Ge and their compounds, each taken as one site's barrier, it's 27 kJ/mol (30%) off, and orders only 16 of 21 clear pairs rightly, so it doesn't predict selectivities. Its 22 activation energies are 30 kJ/mol (51%) too low on average. No molecule tested an oxidation, fluoride's attack on Si, or any bond of Si or Ge but Si–O, and nothing tested HfO₂, ZrO₂, a low-k film or any III–V compound but AlN. For Si–O bonds, ωB97M-V's barriers are 13 kJ/mol (19%) too high on average for four methylsiloxanes with H₃O⁺ and OH⁻, but 30 (30%) too low against six etch rates of silica. In our own tests, three new searches in place of the one, with an earlier and less thorough way of following them up, moved 102 barriers by 4 kJ/mol (6%) on average, 13 of them by over 10, and by at most 26. Converging and vibrating the structures again in a triple-zeta basis on every atom moved 21 smaller cases' barriers by 1.2 kJ/mol (1.4%) on average, and by at most 4. The forces leave out the grid's response. Adding it, on a finer grid, moved 34 structures' free energies by 0.3 kJ/mol on average (0.4% of a typical barrier), and by at most 3.", "separate_reactants": {"about": "The zero of every level is the cluster alone at 1 mol/L, and the etchant together with its waters at 1 mol/L, each in the continuum. That leaves out the coming together of HF and H₃O⁺ from a dilute bath, whose free energy is +21 kJ/mol by ωB97M-V at 1 mol/L, from three waters round each. Its metal has taken up no more water there, so the other levels include any that it then binds.", "cluster": {"centre": "Si2", "centre's_charge": 1.95, "centre's_neighbours": [{"atoms": "Si2–O5", "group": "O(Ga), which leaves", "length_ang": 1.601, "bond_order": 0.82, "charge": -1.03, "hydrogen_bonds_accepted": 0}, {"atoms": "Si2–O1", "group": "OH", "length_ang": 1.638, "bond_order": 0.75, "charge": -0.91, "hydrogen_bonds_accepted": 0, "angle_from_the_leaving_atom": 114}, {"atoms": "Si2–O3", "group": "OH", "length_ang": 1.638, "bond_order": 0.75, "charge": -0.91, "hydrogen_bonds_accepted": 0, "angle_from_the_leaving_atom": 115}, {"atoms": "Si2–O4", "group": "OH", "length_ang": 1.662, "bond_order": 0.68, "charge": -0.89, "hydrogen_bonds_accepted": 1, "angle_from_the_leaving_atom": 105}], "highest_filled_eV": -11.0, "lowest_empty_eV": 0.36}, "etchant_with_its_waters": {"molecules": "HF + H₃O⁺ + 3 H₂O", "highest_filled_eV": -12.274, "imaginary_modes_counted_as_real_per_cm": ["30i"]}}, "mechanism": "associative: the centre takes a new group, and the bond breaks afterwards", "lowest_path_found": [{"point": "the reactants' complex", "molecules": "GaSiH₁₃O₉²⁺ + F⁻ + 2 H₂O", "free_energy_at_25_C_kJ_per_mol": {"ωB97M-V": -54.7, "PBE0-D3(BJ)": -39.0, "r²SCAN-D4": -54.1, "LC-ωPBE-D3(BJ)": -42.5, "ωB97M-V in C-PCM": -59.8}, "energy_without_thermal_terms_by_ωB97M-V_kJ_per_mol": -139.7, "centre": "Si6", "centre's_charge": 1.92, "centre's_neighbours": [{"atoms": "Si6–O5", "group": "O(Ga), which leaves", "length_ang": 1.601, "bond_order": 0.83, "charge": -1.03, "hydrogen_bonds_accepted": 0}, {"atoms": "Si6–O7", "group": "OH", "length_ang": 1.645, "bond_order": 0.74, "charge": -0.91, "hydrogen_bonds_accepted": 0, "angle_from_the_leaving_atom": 114}, {"atoms": "Si6–O8", "group": "OH", "length_ang": 1.63, "bond_order": 0.77, "charge": -0.95, "hydrogen_bonds_accepted": 0, "angle_from_the_leaving_atom": 114}, {"atoms": "Si6–O9", "group": "OH", "length_ang": 1.667, "bond_order": 0.67, "charge": -0.89, "hydrogen_bonds_accepted": 1, "angle_from_the_leaving_atom": 105}]}, {"point": "saddle 1", "what": "Between the two ends of its descents, Si6–F10 forms.", "unstable_mode_per_cm": "138i", "that_mode_mostly_changes": ["Si6–F10"], "free_energy_at_25_C_kJ_per_mol": {"ωB97M-V": -10.2, "PBE0-D3(BJ)": 10.1, "r²SCAN-D4": -8.9, "LC-ωPBE-D3(BJ)": 4.4, "ωB97M-V in C-PCM": -12.4}, "energy_without_thermal_terms_by_ωB97M-V_kJ_per_mol": -106.3, "centre": "Si6", "centre's_charge": 1.89, "centre's_neighbours": [{"atoms": "Si6–O5", "group": "O(Ga), which leaves", "length_ang": 1.627, "bond_order": 0.75, "charge": -1.0, "hydrogen_bonds_accepted": 1}, {"atoms": "Si6–O7", "group": "OH", "length_ang": 1.713, "bond_order": 0.6, "charge": -0.9, "hydrogen_bonds_accepted": 1, "angle_from_the_leaving_atom": 97}, {"atoms": "Si6–O8", "group": "OH", "length_ang": 1.689, "bond_order": 0.66, "charge": -0.89, "hydrogen_bonds_accepted": 1, "angle_from_the_leaving_atom": 115}, {"atoms": "Si6–O9", "group": "OH", "length_ang": 1.658, "bond_order": 0.74, "charge": -0.91, "hydrogen_bonds_accepted": 0, "angle_from_the_leaving_atom": 121}, {"atoms": "Si6–F10", "group": "F", "length_ang": 2.054, "bond_order": 0.28, "charge": -0.66, "hydrogen_bonds_accepted": 1, "angle_from_the_leaving_atom": 87}]}, {"point": "intermediate 1", "what": "an adduct", "molecules": "GaSiH₁₃O₉F⁺ + 2 H₂O", "free_energy_at_25_C_kJ_per_mol": {"ωB97M-V": -20.5, "PBE0-D3(BJ)": -0.9, "r²SCAN-D4": -20.1, "LC-ωPBE-D3(BJ)": -6.6, "ωB97M-V in C-PCM": -24.7}, "energy_without_thermal_terms_by_ωB97M-V_kJ_per_mol": -114.5, "centre": "Si6", "centre's_charge": 1.89, "centre's_neighbours": [{"atoms": "Si6–O5", "group": "O(Ga), which leaves", "length_ang": 1.643, "bond_order": 0.72, "charge": -1.01, "hydrogen_bonds_accepted": 1}, {"atoms": "Si6–O7", "group": "OH", "length_ang": 1.705, "bond_order": 0.64, "charge": -0.89, "hydrogen_bonds_accepted": 1, "angle_from_the_leaving_atom": 115}, {"atoms": "Si6–O8", "group": "OH", "length_ang": 1.769, "bond_order": 0.53, "charge": -0.88, "hydrogen_bonds_accepted": 1, "angle_from_the_leaving_atom": 93}, {"atoms": "Si6–O9", "group": "OH", "length_ang": 1.674, "bond_order": 0.72, "charge": -0.91, "hydrogen_bonds_accepted": 0, "angle_from_the_leaving_atom": 122}, {"atoms": "Si6–F10", "group": "F", "length_ang": 1.804, "bond_order": 0.42, "charge": -0.63, "hydrogen_bonds_accepted": 1, "angle_from_the_leaving_atom": 91}]}, {"point": "saddle 2", "what": "Between the two ends of its descents, H21 moves from O12 to O7 and H27 moves from O1 to O12.", "unstable_mode_per_cm": "432i", "that_mode_mostly_changes": ["O7–H21", "O12–H21", "O1–H27"], "free_energy_at_25_C_kJ_per_mol": {"ωB97M-V": -3.8, "PBE0-D3(BJ)": 11.9, "r²SCAN-D4": -10.3, "LC-ωPBE-D3(BJ)": 8.0, "ωB97M-V in C-PCM": -10.5}, "energy_without_thermal_terms_by_ωB97M-V_kJ_per_mol": -89.8, "centre": "Si6", "centre's_charge": 1.89, "centre's_neighbours": [{"atoms": "Si6–O5", "group": "O(Ga), which leaves", "length_ang": 1.632, "bond_order": 0.74, "charge": -1.01, "hydrogen_bonds_accepted": 1}, {"atoms": "Si6–O7", "group": "OH", "length_ang": 1.791, "bond_order": 0.49, "charge": -0.81, "hydrogen_bonds_accepted": 1, "angle_from_the_leaving_atom": 91}, {"atoms": "Si6–O8", "group": "OH", "length_ang": 1.698, "bond_order": 0.65, "charge": -0.89, "hydrogen_bonds_accepted": 1, "angle_from_the_leaving_atom": 117}, {"atoms": "Si6–O9", "group": "OH", "length_ang": 1.665, "bond_order": 0.73, "charge": -0.91, "hydrogen_bonds_accepted": 0, "angle_from_the_leaving_atom": 122}, {"atoms": "Si6–F10", "group": "F", "length_ang": 1.817, "bond_order": 0.41, "charge": -0.63, "hydrogen_bonds_accepted": 1, "angle_from_the_leaving_atom": 91}], "other_changing_bonds": [{"atoms": "O1–H27", "length_ang": 1.415, "bond_order": 0.26}, {"atoms": "O7–H21", "length_ang": 1.293, "bond_order": 0.34}, {"atoms": "O12–H21", "length_ang": 1.138, "bond_order": 0.49}, {"atoms": "O12–H27", "length_ang": 1.074, "bond_order": 0.58}]}, {"point": "intermediate 2", "what": "an adduct", "molecules": "GaSiH₁₃O₉F⁺ + 2 H₂O", "free_energy_at_25_C_kJ_per_mol": {"ωB97M-V": -23.2, "PBE0-D3(BJ)": -2.1, "r²SCAN-D4": -21.7, "LC-ωPBE-D3(BJ)": -7.3, "ωB97M-V in C-PCM": -32.4}, "energy_without_thermal_terms_by_ωB97M-V_kJ_per_mol": -114.3, "centre": "Si6", "centre's_charge": 1.9, "centre's_neighbours": [{"atoms": "Si6–O5", "group": "O(Ga), which leaves", "length_ang": 1.62, "bond_order": 0.77, "charge": -1.01, "hydrogen_bonds_accepted": 1}, {"atoms": "Si6–O7", "group": "OH₂", "length_ang": 1.938, "bond_order": 0.36, "charge": -0.72, "hydrogen_bonds_accepted": 0, "angle_from_the_leaving_atom": 89}, {"atoms": "Si6–O8", "group": "OH", "length_ang": 1.66, "bond_order": 0.74, "charge": -0.91, "hydrogen_bonds_accepted": 0, "angle_from_the_leaving_atom": 123}, {"atoms": "Si6–O9", "group": "OH", "length_ang": 1.685, "bond_order": 0.66, "charge": -0.89, "hydrogen_bonds_accepted": 1, "angle_from_the_leaving_atom": 116}, {"atoms": "Si6–F10", "group": "F", "length_ang": 1.733, "bond_order": 0.48, "charge": -0.62, "hydrogen_bonds_accepted": 1, "angle_from_the_leaving_atom": 95}]}, {"point": "saddle 3", "what": "Between the two ends of its descents, H29 moves from O13 to O5.", "unstable_mode_per_cm": "502i", "that_mode_mostly_changes": ["O13–H29", "O5–H29"], "free_energy_at_25_C_kJ_per_mol": {"ωB97M-V": 1.8, "PBE0-D3(BJ)": 11.1, "r²SCAN-D4": -1.3, "LC-ωPBE-D3(BJ)": 9.6, "ωB97M-V in C-PCM": 3.7}, "energy_without_thermal_terms_by_ωB97M-V_kJ_per_mol": -79.8, "centre": "Si6", "centre's_charge": 1.93, "centre's_neighbours": [{"atoms": "Si6–O5", "group": "OH(Ga), which leaves", "length_ang": 1.68, "bond_order": 0.64, "charge": -0.9, "hydrogen_bonds_accepted": 0}, {"atoms": "Si6–O7", "group": "OH", "length_ang": 1.659, "bond_order": 0.72, "charge": -0.91, "hydrogen_bonds_accepted": 0, "angle_from_the_leaving_atom": 116}, {"atoms": "Si6–O8", "group": "OH₂", "length_ang": 1.927, "bond_order": 0.37, "charge": -0.7, "hydrogen_bonds_accepted": 0, "angle_from_the_leaving_atom": 90}, {"atoms": "Si6–O9", "group": "OH", "length_ang": 1.658, "bond_order": 0.73, "charge": -0.91, "hydrogen_bonds_accepted": 0, "angle_from_the_leaving_atom": 118}, {"atoms": "Si6–F10", "group": "F", "length_ang": 1.689, "bond_order": 0.53, "charge": -0.64, "hydrogen_bonds_accepted": 0, "angle_from_the_leaving_atom": 93}], "other_changing_bonds": [{"atoms": "O5–H29", "length_ang": 1.18, "bond_order": 0.43}, {"atoms": "O13–H29", "length_ang": 1.242, "bond_order": 0.39}]}, {"point": "intermediate 3", "what": "an adduct", "molecules": "GaSiH₁₃O₉F⁺ + 2 H₂O", "free_energy_at_25_C_kJ_per_mol": {"ωB97M-V": -22.5, "PBE0-D3(BJ)": -2.8, "r²SCAN-D4": -20.9, "LC-ωPBE-D3(BJ)": -8.1, "ωB97M-V in C-PCM": -29.1}, "energy_without_thermal_terms_by_ωB97M-V_kJ_per_mol": -108.8, "centre": "Si6", "centre's_charge": 1.94, "centre's_neighbours": [{"atoms": "Si6–O5", "group": "OH(Ga), which leaves", "length_ang": 1.711, "bond_order": 0.6, "charge": -0.81, "hydrogen_bonds_accepted": 0}, {"atoms": "Si6–O7", "group": "OH₂", "length_ang": 1.815, "bond_order": 0.46, "charge": -0.75, "hydrogen_bonds_accepted": 0, "angle_from_the_leaving_atom": 88}, {"atoms": "Si6–O8", "group": "OH", "length_ang": 1.671, "bond_order": 0.69, "charge": -0.88, "hydrogen_bonds_accepted": 1, "angle_from_the_leaving_atom": 116}, {"atoms": "Si6–O9", "group": "OH", "length_ang": 1.659, "bond_order": 0.74, "charge": -0.91, "hydrogen_bonds_accepted": 0, "angle_from_the_leaving_atom": 120}, {"atoms": "Si6–F10", "group": "F", "length_ang": 1.705, "bond_order": 0.52, "charge": -0.64, "hydrogen_bonds_accepted": 0, "angle_from_the_leaving_atom": 90}]}, {"point": "saddle 4", "what": "Between the two ends of its descents, H19 moves from O7 to O3.", "unstable_mode_per_cm": "613i", "that_mode_mostly_changes": ["O7–H19", "O3–H19"], "free_energy_at_25_C_kJ_per_mol": {"ωB97M-V": -12.3, "PBE0-D3(BJ)": -1.0, "r²SCAN-D4": -14.0, "LC-ωPBE-D3(BJ)": -3.8, "ωB97M-V in C-PCM": -11.7}, "energy_without_thermal_terms_by_ωB97M-V_kJ_per_mol": -89.9, "centre": "Si6", "centre's_charge": 1.93, "centre's_neighbours": [{"atoms": "Si6–O5", "group": "OH(Ga), which leaves", "length_ang": 1.728, "bond_order": 0.57, "charge": -0.83, "hydrogen_bonds_accepted": 0}, {"atoms": "Si6–O7", "group": "OH", "length_ang": 1.781, "bond_order": 0.51, "charge": -0.81, "hydrogen_bonds_accepted": 1, "angle_from_the_leaving_atom": 91}, {"atoms": "Si6–O8", "group": "OH", "length_ang": 1.676, "bond_order": 0.69, "charge": -0.88, "hydrogen_bonds_accepted": 1, "angle_from_the_leaving_atom": 116}, {"atoms": "Si6–O9", "group": "OH", "length_ang": 1.664, "bond_order": 0.73, "charge": -0.91, "hydrogen_bonds_accepted": 0, "angle_from_the_leaving_atom": 119}, {"atoms": "Si6–F10", "group": "F", "length_ang": 1.711, "bond_order": 0.51, "charge": -0.65, "hydrogen_bonds_accepted": 0, "angle_from_the_leaving_atom": 88}], "other_changing_bonds": [{"atoms": "O3–H19", "length_ang": 1.178, "bond_order": 0.44}, {"atoms": "O7–H19", "length_ang": 1.241, "bond_order": 0.38}], "other_imaginary_modes_counted_as_real_per_cm": ["28i"]}, {"point": "intermediate 4", "what": "an adduct", "molecules": "GaSiH₁₃O₉F⁺ + 2 H₂O", "free_energy_at_25_C_kJ_per_mol": {"ωB97M-V": -47.6, "PBE0-D3(BJ)": -24.4, "r²SCAN-D4": -41.6, "LC-ωPBE-D3(BJ)": -31.9, "ωB97M-V in C-PCM": -58.7}, "energy_without_thermal_terms_by_ωB97M-V_kJ_per_mol": -141.6, "centre": "Si6", "centre's_charge": 1.93, "centre's_neighbours": [{"atoms": "Si6–O5", "group": "OH(Ga), which leaves", "length_ang": 1.795, "bond_order": 0.48, "charge": -0.83, "hydrogen_bonds_accepted": 0}, {"atoms": "Si6–O7", "group": "OH", "length_ang": 1.697, "bond_order": 0.63, "charge": -0.85, "hydrogen_bonds_accepted": 2, "angle_from_the_leaving_atom": 88}, {"atoms": "Si6–O8", "group": "OH", "length_ang": 1.682, "bond_order": 0.67, "charge": -0.87, "hydrogen_bonds_accepted": 1, "angle_from_the_leaving_atom": 89}, {"atoms": "Si6–O9", "group": "OH", "length_ang": 1.664, "bond_order": 0.73, "charge": -0.92, "hydrogen_bonds_accepted": 0, "angle_from_the_leaving_atom": 88}, {"atoms": "Si6–F10", "group": "F", "length_ang": 1.715, "bond_order": 0.51, "charge": -0.65, "hydrogen_bonds_accepted": 0, "angle_from_the_leaving_atom": 179}]}, {"point": "saddle 5", "what": "Between the two ends of its descents, Si6–O5 breaks.", "unstable_mode_per_cm": "59i", "that_mode_mostly_changes": ["O5–Si6"], "free_energy_at_25_C_kJ_per_mol": {"ωB97M-V": -19.0, "PBE0-D3(BJ)": 4.4, "r²SCAN-D4": -15.3, "LC-ωPBE-D3(BJ)": 2.1, "ωB97M-V in C-PCM": -24.6}, "energy_without_thermal_terms_by_ωB97M-V_kJ_per_mol": -108.2, "centre": "Si6", "centre's_charge": 1.99, "centre's_neighbours": [{"atoms": "Si6–O5", "group": "OH(Ga), which leaves", "length_ang": 2.743, "bond_order": 0.08, "charge": -0.9, "hydrogen_bonds_accepted": 0}, {"atoms": "Si6–O7", "group": "OH", "length_ang": 1.662, "bond_order": 0.67, "charge": -0.87, "hydrogen_bonds_accepted": 2, "angle_from_the_leaving_atom": 77}, {"atoms": "Si6–O8", "group": "OH", "length_ang": 1.606, "bond_order": 0.83, "charge": -0.95, "hydrogen_bonds_accepted": 0, "angle_from_the_leaving_atom": 82}, {"atoms": "Si6–O9", "group": "OH", "length_ang": 1.631, "bond_order": 0.76, "charge": -0.92, "hydrogen_bonds_accepted": 0, "angle_from_the_leaving_atom": 71}, {"atoms": "Si6–F10", "group": "F", "length_ang": 1.618, "bond_order": 0.61, "charge": -0.6, "hydrogen_bonds_accepted": 0, "angle_from_the_leaving_atom": 172}]}, {"point": "the products' complex", "molecules": "GaH₁₀O₆⁺ + SiH₃O₃F + 2 H₂O", "free_energy_at_25_C_kJ_per_mol": {"ωB97M-V": -42.7, "PBE0-D3(BJ)": -29.8, "r²SCAN-D4": -46.5, "LC-ωPBE-D3(BJ)": -28.1, "ωB97M-V in C-PCM": -51.9}, "energy_without_thermal_terms_by_ωB97M-V_kJ_per_mol": -120.5, "centre": "Si6", "centre's_charge": 1.99, "centre's_neighbours": [{"atoms": "Si6–O5", "group": "OH(Ga), which leaves", "length_ang": 3.483, "bond_order": 0, "charge": -0.86, "hydrogen_bonds_accepted": 1}, {"atoms": "Si6–O7", "group": "OH", "length_ang": 1.62, "bond_order": 0.78, "charge": -0.94, "hydrogen_bonds_accepted": 1}, {"atoms": "Si6–O8", "group": "OH", "length_ang": 1.631, "bond_order": 0.76, "charge": -0.91, "hydrogen_bonds_accepted": 0}, {"atoms": "Si6–O9", "group": "OH", "length_ang": 1.616, "bond_order": 0.79, "charge": -0.94, "hydrogen_bonds_accepted": 1}, {"atoms": "Si6–F10", "group": "F", "length_ang": 1.616, "bond_order": 0.61, "charge": -0.59, "hydrogen_bonds_accepted": 0}]}], "barrier": {"at_25_C_kJ_per_mol": {"ωB97M-V": 56.5, "PBE0-D3(BJ)": 50.9, "LC-ωPBE-D3(BJ)": 52.0, "ωB97M-V in C-PCM": 63.6}, "range_over_the_methods_kJ_per_mol": 12.7, "that_range_as_percent_of_ωB97M-V's_barrier": 22, "by_ωB97M-V_it_runs": "from the reactants' complex to saddle 3", "its_parts_by_ωB97M-V_kJ_per_mol": {"energy_in_a_vacuum": 17.2, "the_continuum": 42.7, "zero_point_energy": -4.8, "thermal_enthalpy": -3.1, "minus_T_times_entropy": 4.5}, "the_same_rise_by_the_structures'_B3LYP-D4_kJ_per_mol": 66.3}, "rates": [{"celsius": 25, "barrier_by_ωB97M-V_kJ_per_mol": 56.5, "log10_of_the_rate_per_second_with_1_mol_per_L_of_etchant_with_its_parts_together": {"ωB97M-V": 2.9, "PBE0-D3(BJ)": 3.9, "r²SCAN-D4": 3.6, "LC-ωPBE-D3(BJ)": 3.7, "ωB97M-V in C-PCM": 1.7}}, {"celsius": 80, "barrier_by_ωB97M-V_kJ_per_mol": 57.3, "log10_of_the_rate_per_second_with_1_mol_per_L_of_etchant_with_its_parts_together": {"ωB97M-V": 4.4, "PBE0-D3(BJ)": 5.1, "r²SCAN-D4": 4.9, "LC-ωPBE-D3(BJ)": 5.1, "ωB97M-V in C-PCM": 3.3}}], "another_path": {"mechanism": "associative: the centre takes a new group, and the bond breaks afterwards", "points": ["the reactants' complex", {"point": "saddle 6", "what": "Between the two ends of its descents, Si6–F10 forms.", "unstable_mode_per_cm": "208i", "that_mode_mostly_changes": ["Si6–F10"], "free_energy_at_25_C_kJ_per_mol": {"ωB97M-V": 4.9, "PBE0-D3(BJ)": 25.9, "r²SCAN-D4": 8.9, "LC-ωPBE-D3(BJ)": 20.5, "ωB97M-V in C-PCM": -0.4}, "energy_without_thermal_terms_by_ωB97M-V_kJ_per_mol": -83.1, "centre": "Si6", "centre's_charge": 1.93, "centre's_neighbours": [{"atoms": "Si6–O5", "group": "OH(Ga), which leaves", "length_ang": 1.675, "bond_order": 0.62, "charge": -0.83, "hydrogen_bonds_accepted": 0}, {"atoms": "Si6–O7", "group": "OH", "length_ang": 1.67, "bond_order": 0.67, "charge": -0.89, "hydrogen_bonds_accepted": 1, "angle_from_the_leaving_atom": 97}, {"atoms": "Si6–O8", "group": "OH", "length_ang": 1.654, "bond_order": 0.71, "charge": -0.88, "hydrogen_bonds_accepted": 1, "angle_from_the_leaving_atom": 110}, {"atoms": "Si6–O9", "group": "OH", "length_ang": 1.636, "bond_order": 0.79, "charge": -0.9, "hydrogen_bonds_accepted": 0, "angle_from_the_leaving_atom": 119}, {"atoms": "Si6–F10", "group": "F", "length_ang": 2.242, "bond_order": 0.2, "charge": -0.68, "hydrogen_bonds_accepted": 1, "angle_from_the_leaving_atom": 83}]}, "intermediate 4", "saddle 5", "the products' complex"], "barrier_at_25_C_kJ_per_mol": {"ωB97M-V": 59.6, "PBE0-D3(BJ)": 64.9, "r²SCAN-D4": 62.9, "LC-ωPBE-D3(BJ)": 62.9, "ωB97M-V in C-PCM": 59.4}}, "net_reaction": {"about": "That bond's reaction with the neutral reagent, between separate molecules in the continuum with no explicit water, each at 1 mol/L but for water, which is pure. Against eight measured equilibria, ωB97M-V's net reactions are 28 kJ/mol (109%) too favourable for the four in which HF replaces a borate's OH, and 6 (47%) off on average for the rest. Against the NBS tables (Wagman et al., J. Phys. Chem. Ref. Data 11, Suppl. 2, 1982), ωB97M-V in SMD hydrates a lone HF 14 kJ/mol (43%) too weakly, and a water 4 kJ/mol (16%) too strongly, which by itself makes the side with HF too high.", "smiles": "F + O[Si](O)(O)[O][Ga]([OH])([OH])<-[OH2] >> O[Si](O)(O)F + [OH][Ga]([OH])([OH])<-[OH2]", "free_energy_at_25_C_kJ_per_mol": {"ωB97M-V": -23.9, "PBE0-D3(BJ)": -20.4, "r²SCAN-D4": -24.4, "LC-ωPBE-D3(BJ)": -20.9, "CCSD(T)": -24.7, "ωB97M-V in C-PCM": -15.3}, "energy_without_thermal_terms_by_ωB97M-V_kJ_per_mol": -3.7}, "other_saddles_or_held_points": {"about": "These are the structures' own B3LYP-D4 energies, with no thermal terms, above the reactants' complex. None is on the paths above.", "list": [{"between": ["intermediate 4", "intermediate 1"], "is_a_saddle": true, "energy_kJ_per_mol": 66.7, "changing_bonds_ang": ["O–H 1.23", "O–H 1.27", "O–H 1.20", "O–H 1.16"]}, {"between": ["the reactants' complex", "intermediate 2"], "is_a_saddle": true, "energy_kJ_per_mol": 76.9, "changing_bonds_ang": ["O–H 1.42", "Si–F 2.15", "O–H 1.46", "O–H 1.05", "O–H 1.07"]}]}, "starts_in_the_search": 9618, "series": ["Si(OH)₃ bound to a metal through O, in which what changes is the group that leaves", "Si(OH)₃–OGa(OH)₂(H₂O) with each etchant"], "structures_ang": {"the separate cluster": ["O 2.175 2.097 0.348", "Si 1.292 0.785 0.771", "O 1.664 0.654 2.360", "O 1.770 -0.565 -0.073", "O -0.274 0.920 0.463", "Ga -1.566 0.011 -0.479", "O -2.852 -0.854 0.489", "O -2.176 1.030 -1.864", "O -0.407 -1.412 -1.295", "H 2.099 2.431 -0.558", "H 1.258 -0.062 2.871", "H 2.695 -0.855 -0.067", "H -2.488 -1.242 1.300", "H -3.017 0.698 -2.213", "H 0.519 -1.312 -0.933", "H -0.692 -2.325 -1.120"], "the reactants' complex": ["O 1.005 1.592 0.800", "Ga -0.587 0.378 0.424", "O -2.327 -0.566 0.061", "O -0.084 0.233 -1.510", "O 0.339 -1.145 0.984", "Si 1.818 -1.734 0.815", "O 2.310 -2.673 2.072", "O 2.001 -2.711 -0.477", "O 2.795 -0.387 0.706", "F 0.323 -2.053 -2.325", "O -1.920 -2.772 -1.233", "O 0.400 3.681 -0.845", "O -1.279 0.684 2.343", "O -1.586 2.103 0.002", "H 1.067 2.370 0.198", "H -2.835 -0.765 0.864", "H 0.076 -0.718 -1.889", "H -0.677 0.696 -2.123", "H 2.399 -2.253 2.941", "H -2.212 -1.447 -0.443", "H 0.478 4.604 -0.556", "H 0.643 3.679 -1.785", "H 1.393 -2.513 -1.246", "H -2.580 -2.943 -1.922", "H -1.069 -2.575 -1.716", "H 3.734 -0.478 0.488", "H 1.838 1.060 0.722", "H -1.361 1.614 2.618", "H -0.728 0.247 3.015", "H -2.362 1.987 -0.571", "H -1.011 2.803 -0.411"], "saddle 1": ["O 0.374 -0.122 2.231", "Ga -0.272 -1.002 0.554", "O -0.988 -1.988 -1.048", "O -2.056 0.030 0.664", "O 0.601 0.246 -0.539", "Si 0.009 1.331 -1.598", "O 0.397 2.726 -0.683", "O -1.663 1.562 -1.534", "O 0.871 1.766 -2.946", "F -0.540 -0.261 -2.774", "O 1.305 -2.266 0.674", "O 0.308 2.442 1.969", "O -1.232 -2.419 1.691", "O 3.115 -0.605 -0.248", "H -0.098 -0.368 3.043", "H -1.925 -2.239 -1.005", "H -2.104 0.695 -0.076", "H -2.170 0.530 1.490", "H 0.115 3.573 -1.055", "H -2.075 -2.149 2.096", "H 0.356 2.602 0.984", "H 1.083 2.886 2.345", "H -2.136 1.016 -2.181", "H -0.704 -2.823 2.402", "H 2.129 -1.797 0.333", "H 0.783 1.125 -3.667", "H 0.364 0.899 2.171", "H 1.200 -3.070 0.138", "H -0.865 -1.362 -1.847", "H 2.285 -0.114 -0.491", "H 3.533 -0.843 -1.090"], "intermediate 1": ["O 0.769 -0.602 1.922", "Ga -0.690 -0.797 0.488", "O -1.877 0.534 1.432", "O -1.311 0.081 -2.869", "O 0.032 0.526 -0.622", "Si 0.887 1.869 -0.217", "O 1.895 1.698 1.147", "O -0.418 2.487 0.806", "O 0.858 3.264 -1.143", "F 2.278 1.313 -1.221", "O 0.409 -2.297 -0.264", "O 2.542 -1.345 -1.382", "O -1.488 -2.183 1.787", "O -2.177 -1.296 -0.806", "H 1.272 0.256 1.815", "H -1.982 0.398 2.387", "H -0.704 0.410 -2.150", "H -1.840 0.849 -3.136", "H -3.069 -1.069 -0.494", "H -0.196 3.229 1.386", "H 1.538 3.277 -1.832", "H 2.811 1.481 0.920", "H -0.053 -2.836 -0.927", "H 1.262 -1.954 -0.704", "H 0.447 -0.632 2.838", "H 2.469 -0.361 -1.325", "H 3.358 -1.573 -0.910", "H -2.459 -2.247 1.787", "H -1.157 -3.090 1.667", "H -1.370 1.425 1.298", "H -2.038 -0.813 -1.678"], "saddle 2": ["O 0.682 -0.371 2.151", "Ga 0.214 -1.093 0.444", "O -1.779 -0.906 1.007", "O -0.472 -2.090 -1.231", "O 0.267 0.471 -0.602", "Si -0.937 1.337 -1.285", "O -0.778 2.616 -0.042", "O -2.515 1.007 -0.752", "O -0.657 2.451 -2.491", "F -1.184 0.066 -2.559", "O 2.119 -1.610 -0.102", "O -0.065 2.001 2.199", "O 2.878 0.748 -1.006", "O 0.085 -2.999 1.274", "H 1.632 -0.435 2.327", "H -1.879 -0.685 1.947", "H -0.781 -1.395 -1.872", "H -1.218 -2.697 -1.094", "H -1.460 3.304 -0.031", "H 1.888 0.843 -0.966", "H -0.400 2.295 1.152", "H 0.675 2.576 2.454", "H -3.020 0.458 -1.372", "H 3.106 0.774 -1.948", "H 2.607 -0.805 -0.449", "H -0.707 2.076 -3.382", "H 0.295 0.989 2.195", "H 2.658 -1.986 0.614", "H -2.225 -0.180 0.495", "H 0.473 -3.047 2.165", "H 0.501 -3.713 0.761"], "intermediate 2": ["O 1.293 1.614 2.272", "Ga -0.594 -1.045 0.213", "O -1.260 -1.596 -1.484", "O -2.187 0.285 0.449", "O 0.594 0.269 -0.478", "Si 0.299 1.598 -1.357", "O -0.529 0.479 -2.705", "O 1.298 2.101 -2.583", "O -1.224 2.290 -1.153", "F 1.022 2.697 -0.229", "O 0.872 -2.480 0.302", "O -0.117 -0.577 2.125", "O -1.863 -2.429 1.145", "O 2.955 -0.862 0.028", "H 0.955 2.257 2.913", "H -2.213 -1.764 -1.480", "H -2.035 1.103 -0.091", "H -2.327 0.584 1.362", "H -1.194 0.889 -3.280", "H -1.543 -2.817 1.977", "H 0.359 -1.268 2.614", "H 0.433 0.271 2.203", "H 1.919 2.795 -2.318", "H -2.096 -3.181 0.574", "H 1.770 -2.039 0.230", "H -1.217 3.097 -0.616", "H 1.209 2.048 1.395", "H 0.815 -3.116 -0.430", "H -0.923 -0.398 -2.306", "H 3.327 -0.562 0.871", "H 2.201 -0.243 -0.164"], "saddle 3": ["O -0.194 -2.050 -1.935", "Ga -0.236 -0.281 -1.358", "O -2.104 -0.447 -0.486", "O -0.764 1.279 -2.185", "O 0.610 -0.212 0.360", "Si 0.967 -1.469 1.416", "O -0.235 -2.590 1.645", "O 1.457 -2.596 -0.069", "O 2.546 -1.684 1.870", "F 0.569 -0.563 2.784", "O 1.665 -0.101 -2.312", "O -2.563 1.418 1.411", "O 0.109 1.960 1.302", "O 0.130 3.452 -0.873", "H 2.356 -2.449 -0.407", "H -2.254 -1.303 -0.051", "H -0.864 1.886 1.469", "H -0.356 1.357 -3.060", "H -0.185 2.685 -1.428", "H 0.816 -2.554 -0.867", "H 2.788 -1.235 2.693", "H -0.834 -2.376 2.375", "H -1.049 -2.498 -1.861", "H 2.164 0.693 -2.056", "H 2.266 -0.849 -2.156", "H -3.184 2.123 1.168", "H -2.910 1.045 2.239", "H 0.188 2.600 0.531", "H 0.400 0.839 0.854", "H -2.310 0.245 0.203", "H 1.008 3.676 -1.217"], "intermediate 3": ["O -0.908 -2.893 1.275", "Ga -0.632 0.927 1.000", "O -1.638 -0.167 -0.198", "O 0.357 2.092 2.070", "O 1.172 0.167 0.219", "Si 1.684 -1.053 -0.867", "O 0.106 -0.864 -1.744", "O 1.222 -2.615 -0.494", "O 2.445 -0.642 -2.283", "F 3.154 -1.188 -0.013", "O -2.451 1.659 1.762", "O -0.672 -0.552 2.436", "O -0.645 2.356 -0.492", "O -0.091 1.499 -3.016", "H -0.739 -3.679 1.816", "H -2.090 -0.908 0.233", "H 0.704 1.884 -3.419", "H -0.440 2.060 -1.419", "H -0.739 -0.648 -1.082", "H 1.891 -3.109 0.003", "H 3.410 -0.600 -2.224", "H -3.192 1.622 1.134", "H 1.854 0.421 0.862", "H -2.408 2.578 2.075", "H 0.101 -0.092 -2.367", "H -0.732 -1.487 2.063", "H 0.098 -0.534 3.027", "H 0.204 1.925 3.010", "H -0.041 3.092 -0.301", "H -0.800 1.627 -3.667", "H -0.187 -2.877 0.603"], "saddle 4": ["O -1.046 -2.775 1.648", "Ga -0.764 0.965 1.004", "O -2.155 -0.084 0.217", "O -0.694 2.304 2.243", "O 0.808 0.205 0.152", "Si 1.021 -1.048 -1.019", "O -0.692 -0.922 -1.494", "O 0.709 -2.604 -0.479", "O 1.450 -0.644 -2.575", "F 2.659 -1.155 -0.536", "O 2.808 1.014 1.604", "O -0.505 -0.373 2.530", "O -1.055 2.285 -0.550", "O -1.248 1.274 -3.033", "H -0.455 -2.813 0.857", "H -2.499 -0.775 0.806", "H -0.610 1.603 -3.685", "H -1.116 1.931 -1.481", "H -1.532 -0.601 -0.638", "H 1.491 -3.049 -0.119", "H 2.405 -0.591 -2.724", "H 2.529 1.825 2.061", "H 1.639 0.471 0.667", "H 3.597 1.270 1.100", "H -0.848 -0.258 -2.205", "H -1.014 -0.169 3.331", "H -0.713 -1.329 2.278", "H -0.861 3.175 1.856", "H -0.417 3.018 -0.576", "H -2.120 1.369 -3.449", "H -0.776 -3.519 2.208"], "intermediate 4": ["O -0.809 -1.940 1.762", "Ga 0.691 -1.288 0.499", "O 2.107 -0.535 -0.790", "O 1.603 -0.347 2.072", "O -0.302 0.424 0.274", "Si 0.115 2.145 -0.021", "O 0.821 1.672 -1.490", "O 1.103 2.098 1.340", "O -1.509 2.501 0.066", "F 0.530 3.782 -0.317", "O -2.853 -0.504 0.795", "O 1.706 -2.845 0.664", "O -0.469 -1.977 -1.036", "O -0.588 -0.205 -2.964", "H -0.633 -1.744 2.697", "H 2.365 -1.162 -1.484", "H 2.546 -0.565 2.157", "H 1.535 0.644 1.929", "H 1.247 2.389 -1.985", "H 1.631 2.892 1.506", "H -1.718 3.438 -0.056", "H -1.268 0.268 0.358", "H -0.133 0.549 -2.521", "H -3.387 -0.903 0.090", "H -3.478 -0.011 1.350", "H -1.680 -1.514 1.544", "H 1.228 -3.519 1.167", "H -0.132 -2.811 -1.403", "H -0.556 -1.329 -1.807", "H -1.484 0.111 -3.153", "H 1.771 0.285 -1.242"], "saddle 5": ["O 1.821 0.103 0.163", "Ga -0.217 0.534 0.351", "O -0.460 -0.615 1.844", "O 1.389 0.284 -3.011", "O -0.840 -0.788 -0.842", "Si 0.549 -3.146 -0.658", "O 1.654 -2.129 -1.369", "O 0.357 -2.878 0.914", "O -0.792 -3.398 -1.553", "F 1.272 -4.591 -0.733", "O -1.822 2.768 2.833", "O 0.472 2.049 1.588", "O -2.064 1.482 0.456", "O 0.235 1.853 -1.188", "H 1.936 -0.716 -0.381", "H 0.055 -0.344 2.617", "H 1.403 -0.597 -2.585", "H -0.555 2.282 -1.554", "H 2.482 -2.529 -1.683", "H 0.025 -1.992 1.300", "H -1.356 -2.602 -1.533", "H -0.243 2.421 2.166", "H 0.889 0.160 -3.833", "H -2.798 0.856 0.344", "H -2.060 2.320 3.661", "H -2.212 1.947 1.319", "H 0.850 2.800 1.101", "H 2.239 -0.081 1.019", "H -0.780 -0.490 -1.759", "H -2.084 3.695 2.952", "H 0.657 1.343 -1.943"], "the products' complex": ["O -1.515 -2.010 -0.591", "Ga -0.113 -1.173 0.625", "O 0.880 -3.032 0.628", "O -1.139 -2.173 2.176", "O -1.159 0.389 0.865", "Si 0.088 2.684 -1.440", "O 0.059 1.254 -2.202", "O 1.433 3.574 -1.682", "O -0.072 2.547 0.162", "F -1.153 3.510 -2.064", "O 1.215 -0.681 2.093", "O -2.209 -0.312 -2.465", "O 0.987 -0.654 -0.833", "O 2.022 1.805 1.821", "H -1.225 -2.821 -1.039", "H 1.233 -3.282 -0.243", "H -2.103 -2.206 2.051", "H -0.996 -1.783 3.055", "H 0.478 0.463 -1.672", "H 2.875 1.877 1.367", "H -1.594 0.419 1.729", "H -3.006 0.187 -2.229", "H 1.699 3.803 -2.585", "H 1.883 -0.432 -0.541", "H 1.986 -1.269 2.142", "H -0.556 1.687 0.494", "H -1.819 -1.373 -1.317", "H 1.569 0.261 1.998", "H 0.365 -3.793 0.946", "H -1.475 0.346 -2.446", "H 1.361 2.186 1.196"], "saddle 6": ["O 0.277 -0.222 2.192", "Ga -0.645 -1.264 0.732", "O -1.281 -2.079 -0.975", "O -2.241 0.031 0.737", "O 0.345 0.083 -0.533", "Si -0.139 1.262 -1.619", "O 0.405 2.583 -0.756", "O -1.777 1.481 -1.531", "O 0.700 1.455 -3.010", "F -0.866 -0.507 -2.790", "O 1.078 -2.387 0.623", "O 0.359 2.360 1.947", "O -1.555 -2.414 1.878", "O 2.838 -0.358 0.171", "H -0.095 -0.425 3.066", "H -2.209 -2.361 -0.952", "H -2.253 0.680 -0.010", "H -2.317 0.550 1.556", "H 0.358 3.456 -1.171", "H 3.208 0.131 0.924", "H 0.411 2.532 0.973", "H 1.167 2.742 2.322", "H -2.263 0.904 -2.145", "H -0.992 -3.152 2.151", "H 1.887 -1.833 0.496", "H 0.504 0.766 -3.665", "H 0.316 0.790 2.109", "H 1.068 -3.031 -0.105", "H -1.147 -1.465 -1.801", "H 1.321 0.067 -0.309", "H 3.535 -0.377 -0.505"]}, "run_times": ["search by a learned potential (OrbMol-v2) plus a model of solvation (31 atoms): 724 s on 32 vCPUs (AMD EPYC).", "convergence of saddles, with the descents to their ends, by B3LYP-D4 in C-PCM water, in PySCF, 14 runs (31 atoms): 297 to 1,786 s each on 16 vCPUs (AMD EPYC, Intel Xeon).", "relaxation of the lowest candidates by B3LYP-D4 in C-PCM water, in PySCF, 15 runs (31 atoms): 76 to 974 s each on 16 vCPUs (AMD EPYC, Intel Xeon).", "search by a learned potential (OrbMol-v2) plus a model of solvation, 5 runs (15 to 31 atoms): 188 to 3,151 s each on 16 vCPUs (AMD EPYC, Intel Xeon).", "vibrations by B3LYP-D4 in C-PCM water, in PySCF, 16 runs (31 atoms): 758 to 1,787 s each on 32 vCPUs (AMD EPYC, Intel Xeon).", "def2-TZVPD single points in PySCF, in four functionals in SMD water, and in ωB97M-V also in C-PCM and a vacuum, 26 runs (31 atoms): 786 to 1,241 s each on 8 vCPUs (AMD EPYC, Intel Xeon).", "relaxation of the lowest candidates by B3LYP-D4 in C-PCM water, in PySCF (16 atoms): 218 s on 8 vCPUs (AMD EPYC).", "vibrations by B3LYP-D4 in C-PCM water, in PySCF (16 atoms): 233 s on 16 vCPUs (AMD EPYC).", "relaxation of the lowest candidates by B3LYP-D4 in C-PCM water, in PySCF, 8 runs (2 to 15 atoms): 12 to 165 s each on 4 vCPUs (AMD EPYC, Intel Xeon).", "vibrations by B3LYP-D4 in C-PCM water, in PySCF, 4 runs (2 to 15 atoms): 7 to 311 s each on 4 vCPUs (AMD EPYC).", "search by a learned potential (OrbMol-v2) plus a model of solvation, 3 runs (2 to 10 atoms): 11 to 220 s each on 4 vCPUs (AMD EPYC).", "def2-TZVPD single points in PySCF, in four functionals in SMD water, and in ωB97M-V also in C-PCM and a vacuum, 5 runs (2 to 16 atoms): 11 to 348 s each on 4 vCPUs (AMD EPYC)."]}